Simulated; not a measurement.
{"film": "amorphous ZrO₂", "guest": "Cr", "charge": "+3", "method": "Plane-wave PAW DFT in our DFT code, at Γ, in fixed periodic cells with one added atom of the guest. Many starts were proposed by a learned potential, and r²SCAN found every structure here, with a cutoff of 330 eV, coarse grids and a held total spin. Energies are single points at those structures, with a free spin and the program's search for lower electronic states, in r²SCAN, r²SCAN+rVV10 and PBEsol at 570 eV, and in HSE06 and DD-PBE0 at 510 eV. (The cutoffs are smooth, and the program's warnings quote their upper ends, 10% higher.) Another method may prefer another site, spin or path than r²SCAN's. DD-PBE0 is PBE0 with 1/ε∞ of exact exchange, here 0.22. A full shell with a wide gap was tested for a magnetic state only in r²SCAN. There is no spin–orbit coupling, and no thermal or zero-point term. A cell's highest filled and lowest empty Kohn–Sham levels are given where they lie at the guest, shifted for its images, which can put them outside the gap.", "cells": "The film is modelled by 6 periodic cells, with no surface, which were chosen from 12 for a low energy and a wide gap. First the learned potential PET-MAD-S 1.6 quenched them from the melt at a median rate of about 70 K/ps, with springs to keep hot anions from pairing. r²SCAN, in an earlier build of our DFT code, then aged each by keeping whichever of over 100 local disturbances lowered it, and r²SCAN+rVV10 relaxed it to zero stress. This record uses 3 of them.", "check_against_measurements": "This film and charge haven't been checked. In the method's main check, which it missed, singly charged ions' barriers in SiO₂ and As₂Se₃ were about a quarter too low. Six looser comparisons were from 56% too low to 31% too high, and four disputed or doubtful measurements were missed by factors of 2 to 9.", "known_errors": "Cells' barriers scatter by a median 21% of their mean. A missed chain leaves a barrier too high, and a missed site too low. Searched twice as hard from another seed, 11 barriers under 2.8 eV moved by a mean of 7% (37% at worst). Higher ones are usually too high: 11 moved by a mean of 12% (39% at worst), mostly downwards. The RPA, at r²SCAN's structures, differed from 113 full shells' barriers by a mean of 4%, and VASP's r²SCAN from 14 barriers by 1%. In cells four times as large, 9 barriers at charge +1 moved by a mean of 1.4%, and 3 other saddles weren't found again. Real films have rarer and deeper traps, and other defects, than a few small cells do.", "film_alone": {"atoms_in_a_cell": {"O": 72, "Zr": 36}, "density_g_per_cm3": 5.51, "r²SCAN_permittivity_at_Γ_as_a_median_of_three_cells": {"static": 21.48, "optical": 4.61}, "gap_at_Γ_eV": {"r²SCAN": 4.1, "r²SCAN+rVV10": 4.09, "PBEsol": 3.59, "HSE06": 5.17, "DD-PBE0": 5.66}}, "definitions": "A cell's barrier is the highest top on the lowest chain of hops found that takes the guest from its lowest site to a site at least 10 Å away, and counts from the lowest site. The search, in r²SCAN, pulled the guest from the low sites in many directions, ran elastic bands between some of them, converged the saddles that mattered, and relaxed to both sides of each. The other methods were run only at the first site and r²SCAN's one or two highest tops, so they can miss their own highest. It's that atom's own barrier, with no field and no other defect. The charge is the whole cell's, and the barrier has no correction for its images. The film's strain energy is that of its atoms as they stand, with the guest taken away, over the untouched film. Its lasting change compares the last site with the first, each emptied and relaxed. Two of the film's atoms count as bonded up to 0.33 Å over their covalent radii's sum, unless both are Si, Ge, B or P and they share two or more N, O or C neighbours. A bond is listed as broken or made only if their distance also changes by over 0.5 Å, and a metal's contacts with metals, Si or Ge aren't listed.", "this_charge's_mean_energy_over_the_stablest_at_mid-gap_eV": {"r²SCAN": 0.0, "HSE06": 0.0}, "mean_barrier_eV": {"r²SCAN": 3.79, "r²SCAN+rVV10": 3.79, "PBEsol": 3.29, "HSE06": 3.82, "DD-PBE0": 3.79}, "methods_spread_percent_of_r²SCAN's": 14, "methods_agree_on_the_cells'_order": true, "rates": {"about": "log₁₀ of the rate a second of such a move, from each method's mean barrier, with an assumed prefactor of 10¹³ a second, no field, and the film and the charge unchanged. An error of 0.2 eV is 1.5 powers of ten at 400 °C.", "100 °C": {"r²SCAN": -38.2, "r²SCAN+rVV10": -38.2, "PBEsol": -31.4, "HSE06": -38.6, "DD-PBE0": -38.2, "r²SCAN's_slowest_and_fastest_cells": [-42.0, -34.0]}, "400 °C": {"r²SCAN": -15.4, "r²SCAN+rVV10": -15.4, "PBEsol": -11.6, "HSE06": -15.6, "DD-PBE0": -15.4, "r²SCAN's_slowest_and_fastest_cells": [-17.5, -13.1]}}, "by_cell": {"cell 1": {"search": "5 paths that a learned potential proposed, 371 pulls and 13 bands met 151 sites and 31 converged saddles, in 13,080 force calls, of which the last 5,087 gained little or nothing.", "barrier_eV": {"r²SCAN": 3.48, "r²SCAN+rVV10": 3.47, "PBEsol": 3.13, "HSE06": 3.6, "DD-PBE0": 3.56}, "r²SCAN": {"lowest_site": {"film's_bonds_changed": {"broken": {"Zr–O": 7}, "made": {"Zr–O": 7}}, "neighbours_Å": "O 1.91, O 1.93, O 1.93, O 1.96, O 2.08", "guest's_Bader_charge_e": 1.82, "cell's_moment_μB": 3.0, "guest's_Hirshfeld_moment_μB": 2.67, "highest_filled_level": {"over_the_film's_valence_edge_eV": 0.56, "share_on_the_guest": 0.66}, "lowest_empty_level": {"over_the_film's_valence_edge_eV": 2.85, "share_on_the_guest": 0.65}, "film's_strain_energy_eV": 4.96, "atoms_within_3.6_Å_of_the_guest_xyz": "O 1.83 0.21 -0.48; O -0.42 0.49 -1.82; O 0.49 1.00 1.58; O -0.07 -1.84 -0.68; O -1.97 0.07 0.65; O 1.15 -1.90 1.96; Zr -0.69 -1.44 -2.58; Zr 1.81 0.76 -2.48; Zr -1.44 1.12 2.60; Zr 2.46 2.16 0.41; Zr 1.34 -3.08 0.18; O -1.86 2.63 1.11; O 1.71 2.60 -1.51; Zr 1.78 -0.19 2.99; O -2.64 -1.33 -1.93; Zr -3.24 1.55 -0.15"}, "highest_top": {"distance_from_the_lowest_site_Å": 6.3, "film's_bonds_changed_since_then": {"broken": {"Zr–O": 7}, "made": {"Zr–O": 7}}, "neighbours_Å": "O 1.84, O 1.85, O 1.97, O 2.08, O 2.44", "guest's_Bader_charge_e": 1.75, "cell's_moment_μB": 3.0, "guest's_Hirshfeld_moment_μB": 2.69, "highest_filled_level": {"over_the_film's_valence_edge_eV": -0.23, "share_on_the_guest": 0.58}, "lowest_empty_level": {"over_the_film's_valence_edge_eV": 0.86, "share_on_the_guest": 0.71}, "film's_strain_energy_eV": 4.53, "atoms_within_3.6_Å_of_the_guest_xyz": "O -1.30 -0.88 -0.96; O 1.70 0.72 0.14; O -0.57 1.61 -0.99; O -0.22 -1.47 1.45; O 1.04 -2.02 -0.89; Zr 2.61 -1.21 0.12; Zr -2.78 0.68 -0.52; Zr -1.03 -2.81 0.01; O -2.23 1.79 1.16; O 1.40 0.67 -2.69; O 0.39 2.27 2.19; O -2.90 -0.74 1.23; Zr -0.76 3.15 0.61; Zr 1.68 2.52 -1.73; Zr -1.64 -0.79 2.98"}, "hops": [{"top_eV": 1.6, "neighbours_at_the_top_Å": "O 1.84, O 1.86, O 1.86, O 2.05", "next_site_eV": 0.23, "neighbours_there_Å": "O 1.91, O 1.96, O 1.98, O 2.03, O 2.13, O 2.17", "guest_moves_Å": 0.9, "film's_largest_move_Å": 1.3, "lesser_sites_passed": 1}, {"top_eV": 1.03, "neighbours_at_the_top_Å": "O 1.82, O 1.87, O 1.91, O 2.00", "next_site_eV": 0.06, "neighbours_there_Å": "O 1.96, O 1.99, O 1.99, O 2.07, O 2.09, O 2.16", "guest_moves_Å": 1.4, "film's_largest_move_Å": 1.5, "lesser_sites_passed": 2}, {"top_eV": 3.07, "neighbours_at_the_top_Å": "O 1.78, O 1.84, O 1.85, O 1.92", "next_site_eV": 0.42, "neighbours_there_Å": "O 1.95, O 1.96, O 1.96, O 2.01, O 2.06, O 2.11", "guest_moves_Å": 4.3, "film's_largest_move_Å": 2.0, "lesser_sites_passed": 10}, {"top_eV": 3.48, "neighbours_at_the_top_Å": "O 1.84, O 1.85, O 1.97, O 2.08, O 2.44", "next_site_eV": 1.59, "neighbours_there_Å": "O 1.88, O 1.91, O 1.96, O 1.96, O 1.97", "guest_moves_Å": 5.1, "film's_largest_move_Å": 0.8, "lesser_sites_passed": 4}, {"top_eV": 2.58, "neighbours_at_the_top_Å": "O 1.84, O 1.86, O 1.93, O 1.93", "next_site_eV": 1.46, "neighbours_there_Å": "O 1.89, O 1.92, O 1.96, O 2.00, O 2.01, O 2.14", "guest_moves_Å": 2.3, "film's_largest_move_Å": 1.0, "lesser_sites_passed": 2}, {"top_eV": 3.38, "neighbours_at_the_top_Å": "O 1.79, O 1.81, O 1.89, O 1.91, O 2.55", "next_site_eV": 1.78, "neighbours_there_Å": "O 1.86, O 1.86, O 1.96, O 2.12, O 2.16, O 2.18", "guest_moves_Å": 2.2, "film's_largest_move_Å": 2.3, "lesser_sites_passed": 2}], "film's_bonds_changed_at_the_end": {"broken": {"Zr–O": 11}, "made": {"Zr–O": 11}}, "lasting_change_in_the_film_eV": -0.18}}, "cell 2": {"search": "14 paths that a learned potential proposed, 533 pulls and 12 bands met 249 sites and 80 converged saddles, in 22,566 force calls, of which the last 5,436 gained little or nothing. It had gone on from a lower site that was found after it first ended.", "barrier_eV": {"r²SCAN": 4.07, "r²SCAN+rVV10": 4.08, "PBEsol": 3.42, "HSE06": 4.03, "DD-PBE0": 4.02}, "r²SCAN": {"lowest_site": {"film's_bonds_changed": {"broken": {"Zr–O": 4}, "made": {"Zr–O": 5}}, "neighbours_Å": "O 1.87, O 2.04, O 2.06, O 2.07, O 2.07, O 2.19", "guest's_Bader_charge_e": 1.89, "cell's_moment_μB": 3.0, "guest's_Hirshfeld_moment_μB": 2.73, "highest_filled_level": {"over_the_film's_valence_edge_eV": 0.53, "share_on_the_guest": 0.64}, "lowest_empty_level": {"over_the_film's_valence_edge_eV": 3.29, "share_on_the_guest": 0.59}, "film's_strain_energy_eV": 4.98, "atoms_within_3.6_Å_of_the_guest_xyz": "O -1.24 -0.20 -1.39; O -1.50 1.18 0.72; O -0.61 -1.68 1.03; O 0.66 1.69 -1.00; O 0.98 0.89 1.59; O 1.39 -1.54 -0.68; Zr -2.20 1.76 -1.30; Zr 1.36 2.79 0.51; Zr -0.80 1.44 2.75; Zr 0.51 -3.27 0.31"}, "highest_top": {"distance_from_the_lowest_site_Å": 4.2, "film's_bonds_changed_since_then": {"broken": {"Zr–O": 7}, "made": {"Zr–O": 10}}, "neighbours_Å": "O 1.87, O 1.89, O 1.93, O 1.93, O 2.27, O 2.65", "guest's_Bader_charge_e": 1.76, "cell's_moment_μB": 3.0, "guest's_Hirshfeld_moment_μB": 2.59, "highest_filled_level": {"over_the_film's_valence_edge_eV": 0.81, "share_on_the_guest": 0.61}, "lowest_empty_level": {"over_the_film's_valence_edge_eV": 2.8, "share_on_the_guest": 0.58}, "film's_strain_energy_eV": 6.89, "atoms_within_3.6_Å_of_the_guest_xyz": "O 1.79 -0.39 0.38; O -0.55 -1.07 -1.45; O -1.70 0.87 -0.23; O -0.41 -1.60 0.99; O 0.43 2.13 0.68; O 1.33 1.63 -1.60; Zr -2.55 -1.07 -0.56; Zr -0.52 2.53 -1.27; Zr 2.41 1.56 0.22; Zr 1.46 -2.49 0.08; O -1.20 0.33 2.77; Zr -0.12 -1.45 3.07; O -0.83 1.44 -3.10; O 2.34 -2.14 -1.62"}, "hops": [{"top_eV": 1.65, "neighbours_at_the_top_Å": "O 1.90, O 1.92, O 1.93, O 2.00, O 2.19, O 2.39", "next_site_eV": 0.93, "neighbours_there_Å": "O 1.89, O 1.91, O 1.92, O 1.95, O 1.95", "guest_moves_Å": 2.0, "film's_largest_move_Å": 1.2, "lesser_sites_passed": 3}, {"top_eV": 2.24, "top_is": "the highest point of a pull or a band, as no saddle converged", "neighbours_at_the_top_Å": "O 1.86, O 1.93, O 1.96, O 1.96, O 2.08, O 2.38", "next_site_eV": 0.95, "neighbours_there_Å": "O 1.89, O 1.92, O 1.93, O 1.95, O 1.95", "guest_moves_Å": 0.0, "film's_largest_move_Å": 0.4, "lesser_sites_passed": 1}, {"top_eV": 4.07, "neighbours_at_the_top_Å": "O 1.87, O 1.89, O 1.93, O 1.93, O 2.27, O 2.65", "next_site_eV": 2.82, "neighbours_there_Å": "O 1.84, O 1.87, O 1.94, O 1.98, O 2.01", "guest_moves_Å": 3.6, "film's_largest_move_Å": 1.1, "lesser_sites_passed": 4}, {"top_eV": 3.36, "neighbours_at_the_top_Å": "O 1.87, O 1.88, O 1.92, O 1.99, O 2.02", "next_site_eV": 2.06, "neighbours_there_Å": "O 1.91, O 1.92, O 1.92, O 1.94, O 1.96", "guest_moves_Å": 0.8, "film's_largest_move_Å": 1.2, "lesser_sites_passed": 1}, {"top_eV": 3.94, "neighbours_at_the_top_Å": "O 1.85, O 1.87, O 1.91, O 1.91", "next_site_eV": 2.76, "neighbours_there_Å": "O 1.86, O 1.93, O 1.97, O 2.04, O 2.11, O 2.59", "guest_moves_Å": 5.2, "film's_largest_move_Å": 1.3, "lesser_sites_passed": 7}, {"top_eV": 3.59, "top_is": "the highest point of a pull or a band, as no saddle converged", "neighbours_at_the_top_Å": "O 1.88, O 1.92, O 1.95, O 2.01, O 2.10", "next_site_eV": 1.66, "neighbours_there_Å": "O 1.90, O 1.94, O 1.94, O 1.95, O 2.13", "guest_moves_Å": 2.2, "film's_largest_move_Å": 1.3, "lesser_sites_passed": 4}], "film's_bonds_changed_at_the_end": {"broken": {"Zr–O": 6}, "made": {"Zr–O": 1}}, "lasting_change_in_the_film_eV": -0.14}}, "cell 3": {"search": "10 paths that a learned potential proposed, 376 pulls and 17 bands met 241 sites and 64 converged saddles, in 17,954 force calls, of which the last 492 gained little or nothing.", "barrier_eV": {"r²SCAN": 3.82, "r²SCAN+rVV10": 3.81, "PBEsol": 3.3, "HSE06": 3.82, "DD-PBE0": 3.8}, "r²SCAN": {"lowest_site": {"film's_bonds_changed": {"broken": {"Zr–O": 17}, "made": {"Zr–O": 19}}, "neighbours_Å": "O 1.92, O 1.96, O 1.96, O 2.00, O 2.10, O 2.39", "guest's_Bader_charge_e": 1.85, "cell's_moment_μB": 3.0, "guest's_Hirshfeld_moment_μB": 2.69, "highest_filled_level": {"over_the_film's_valence_edge_eV": 0.61, "share_on_the_guest": 0.66}, "lowest_empty_level": {"over_the_film's_valence_edge_eV": 3.35, "share_on_the_guest": 0.62}, "film's_strain_energy_eV": 4.71, "atoms_within_3.6_Å_of_the_guest_xyz": "O 0.91 0.15 1.68; O 1.53 -0.89 -0.84; O -0.64 -0.08 -1.85; O -0.66 -1.75 0.70; O -1.63 0.69 1.12; O 0.27 2.27 -0.71; Zr -1.51 1.82 -1.90; Zr 0.51 -1.78 -2.43; Zr -0.35 1.43 2.79; Zr -2.43 -1.17 1.78; Zr 0.80 -1.97 2.64; O 1.78 -2.86 1.13"}, "highest_top": {"distance_from_the_lowest_site_Å": 8.5, "film's_bonds_changed_since_then": {"broken": {"Zr–O": 9}, "made": {"Zr–O": 7}}, "neighbours_Å": "O 1.81, O 1.89, O 1.93, O 1.97", "guest's_Bader_charge_e": 1.77, "cell's_moment_μB": 3.0, "guest's_Hirshfeld_moment_μB": 2.66, "highest_filled_level": {"over_the_film's_valence_edge_eV": 0.48, "share_on_the_guest": 0.6}, "lowest_empty_level": {"over_the_film's_valence_edge_eV": 1.59, "share_on_the_guest": 0.72}, "film's_strain_energy_eV": 5.87, "atoms_within_3.6_Å_of_the_guest_xyz": "O -0.96 -1.51 -0.23; O 1.06 -1.02 1.19; O -0.12 0.93 -1.69; O 0.57 1.56 1.06; O -1.57 -0.33 2.34; Zr -0.21 2.85 -0.57; Zr 0.59 -2.85 0.22; Zr 0.42 0.41 2.89; O -2.09 2.22 -0.01; O 2.82 0.02 -1.42; O -2.76 -0.24 -1.69; Zr -2.07 -2.22 -1.80"}, "hops": [{"top_eV": 2.86, "top_is": "the highest point of a pull or a band, as no saddle converged", "neighbours_at_the_top_Å": "O 1.83, O 1.92, O 1.96, O 2.23, O 2.33", "next_site_eV": 1.89, "neighbours_there_Å": "O 1.94, O 1.97, O 1.99, O 2.03, O 2.06, O 2.17", "guest_moves_Å": 2.1, "film's_largest_move_Å": 1.3}, {"top_eV": 3.16, "top_is": "the highest point of a pull or a band, as no saddle converged", "neighbours_at_the_top_Å": "O 1.85, O 1.88, O 1.94, O 2.07, O 2.35", "next_site_eV": 1.32, "neighbours_there_Å": "O 1.93, O 1.94, O 2.02, O 2.04, O 2.15, O 2.17", "guest_moves_Å": 0.1, "film's_largest_move_Å": 1.0, "lesser_sites_passed": 1}, {"top_eV": 2.6, "neighbours_at_the_top_Å": "O 1.75, O 1.81, O 1.87", "next_site_eV": 1.5, "neighbours_there_Å": "O 1.86, O 1.89, O 1.96, O 2.04, O 2.10", "guest_moves_Å": 2.6, "film's_largest_move_Å": 1.3, "lesser_sites_passed": 2}, {"top_eV": 3.78, "neighbours_at_the_top_Å": "O 1.83, O 1.87, O 1.90, O 2.12", "next_site_eV": 1.67, "neighbours_there_Å": "O 1.95, O 1.96, O 1.97, O 2.06, O 2.07, O 2.09", "guest_moves_Å": 3.4, "film's_largest_move_Å": 1.1, "lesser_sites_passed": 2}, {"top_eV": 3.82, "neighbours_at_the_top_Å": "O 1.81, O 1.89, O 1.93, O 1.97", "next_site_eV": 1.74, "neighbours_there_Å": "O 1.86, O 1.97, O 1.98, O 2.06, O 2.07, O 2.24", "guest_moves_Å": 3.8, "film's_largest_move_Å": 1.0, "lesser_sites_passed": 3}, {"top_eV": 2.34, "top_is": "the highest point of a pull or a band, as no saddle converged", "neighbours_at_the_top_Å": "O 1.86, O 1.88, O 1.96, O 2.07, O 2.08", "next_site_eV": 1.23, "neighbours_there_Å": "O 1.92, O 1.94, O 1.98, O 2.00, O 2.01", "guest_moves_Å": 1.4, "film's_largest_move_Å": 1.1, "lesser_sites_passed": 1}], "film's_bonds_changed_at_the_end": {"broken": {"Zr–O": 3}, "made": {"Zr–O": 4}}, "lasting_change_in_the_film_eV": 0.83}}}, "doubts": ["Some of these results are doubtful; see the notes after them."], "notes_on_the_results": {"doubts": ["In cell 3 the guest leaves the film damaged, so a lower way probably exists, which may be a collective one.", "The search in cell 3 was still finding lower chains or sites near its end."]}, "run_times": ["further relaxations at one charge, in r²SCAN at the searches' cutoff, in our DFT code, 3 runs (109 atoms): 116 to 131 s each on one H100.", "a stretch of the search for hops, in r²SCAN at the searches' cutoff, in our DFT code, 8 runs (109 atoms): 683 to 2,828 s each on one H100.", "searches for saddles and their ends with a learned potential, and not DFT, 8 runs (109 atoms): 494 to 712 s each on one shared H100.", "saddles from proposed paths, in r²SCAN at the searches' cutoff, in our DFT code, 4 runs (109 atoms): 218 to 442 s each on one H100.", "single points in r²SCAN, with the search for lower states, in our DFT code, 13 runs (108 to 109 atoms): 110 to 1,096 s each on 8 vCPUs (AMD EPYC 9755).", "single points in r²SCAN, then r²SCAN+rVV10, then PBEsol, with the search for lower states, in our DFT code, 9 runs (109 atoms): 268 to 797 s each on 8 vCPUs (AMD EPYC 9755).", "single points in HSE06, then DD-PBE0, with the search for lower states, in our DFT code, 9 runs (109 atoms): 26 to 64 s each on one H100.", "relaxations of the film with the guest taken out, in r²SCAN at the searches' cutoff, in our DFT code, 4 runs (108 atoms): 222 to 619 s each on 4 vCPUs (AMD EPYC 9755)."]}